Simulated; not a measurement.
{"formula": "CsCd(SCN)3", "space_group": "P2_1/c", "property": "electric field gradients and quadrupole couplings", "method": {"name": "r²SCAN", "program": "dft", "known_error": "In our tests on 74 crystals, 83 quadrupole couplings of various elements lay typically 10% from the measured ones, and within 25% four times in five, though small ones can be far off."}, "notes": ["The gradients are for atoms at rest. Vzz is the tensor's principal value of largest size. A coupling is the size of eQVzz/h, for the isotope's tabulated quadrupole moment Q (Stone, IAEA, INDC(NDS)-0833, 2021). A site's number counts its element's sites in the structure's order.", "The remaining notes are on the crystal's structure and ground state.", "The gap in r²SCAN is typically 20 to 30% too narrow, by our tests."], "values": {"sites": {"Cs": {"Vzz_1e21_V_per_m2": 2.88, "asymmetry": 0.65, "isotope": "133Cs", "quadrupole_coupling_size_MHz": 0.239, "highest_NQR_line_MHz": 0.049}, "Cd1": {"Vzz_1e21_V_per_m2": 5.7, "asymmetry": 0.2}, "Cd2": {"Vzz_1e21_V_per_m2": -3.94, "asymmetry": 0.25}, "C1": {"Vzz_1e21_V_per_m2": -3.34, "asymmetry": 0.11}, "C2": {"Vzz_1e21_V_per_m2": -3.52, "asymmetry": 0.15}, "C3": {"Vzz_1e21_V_per_m2": -3.31, "asymmetry": 0.03}, "N1": {"Vzz_1e21_V_per_m2": -3.77, "asymmetry": 0.22, "Vzz_axis": "towards a neighbouring C", "isotope": "14N", "quadrupole_coupling_size_MHz": 1.86, "highest_NQR_line_MHz": 1.5}, "N2": {"Vzz_1e21_V_per_m2": -4.38, "asymmetry": 0.39, "Vzz_axis": "towards a neighbouring C", "isotope": "14N", "quadrupole_coupling_size_MHz": 2.17, "highest_NQR_line_MHz": 1.83}, "N3": {"Vzz_1e21_V_per_m2": -3.64, "asymmetry": 0.33, "Vzz_axis": "towards a neighbouring C", "isotope": "14N", "quadrupole_coupling_size_MHz": 1.8, "highest_NQR_line_MHz": 1.5}, "S1": {"Vzz_1e21_V_per_m2": 20.8, "asymmetry": 0.32, "isotope": "33S", "quadrupole_coupling_size_MHz": 34.8, "highest_NQR_line_MHz": 17.7}, "S2": {"Vzz_1e21_V_per_m2": 20.6, "asymmetry": 0.38, "isotope": "33S", "quadrupole_coupling_size_MHz": 34.6, "highest_NQR_line_MHz": 17.7}, "S3": {"Vzz_1e21_V_per_m2": 21.0, "asymmetry": 0.31, "isotope": "33S", "quadrupole_coupling_size_MHz": 35.2, "highest_NQR_line_MHz": 17.9}}}, "structure": {"cell": {"a": 10.97, "b": 7.188, "c": 16.677, "beta": 131.17}, "sites": [["Cs", "4e", 0.1765, 0.0223, 0.6916], ["Cd", "2a", 0, 0, 0], ["Cd", "2d", 0.5, 0, 0.5], ["C", "4e", 0.1479, 0.5398, 0.7487], ["C", "4e", 0.2471, 0.221, 0.0015], ["C", "4e", 0.3225, 0.7201, 0.0908], ["N", "4e", 0.1174, 0.0334, 0.1745], ["N", "4e", 0.15, 0.2466, 0.5092], ["N", "4e", 0.1943, 0.7142, 0.546], ["S", "4e", 0.1905, 0.644, 0.8514], ["S", "4e", 0.3796, 0.1656, 0.9903], ["S", "4e", 0.5, 0.1225, 0.3415]], "relaxed_in": "r²SCAN", "starting_structure": "a measured one from the Crystallography Open Database"}, "ground_state": {"method": "r²SCAN", "program": "dft", "energy_above_hull_meV_per_atom": 199, "magnetic_order": "none"}, "notes_on_the_results": {"notes": ["By Löwdin's projections, N1's p orbital along the axis of Vzz holds 1.45 electrons, and the two across it 1.24 each on average; N2's p orbital along the axis of Vzz holds 1.43 electrons, and the two across it 1.24 each on average; N3's p orbital along the axis of Vzz holds 1.46 electrons, and the two across it 1.24 each on average. These counts move charge from anions to cations, so they compare only between sites with like neighbours, and to about 0.03 electron. In our tests such counts followed large changes of a gradient, but not always those of about 10%."]}, "run_times": {"this_property": ["r²SCAN single point with electric field gradients (44 atoms, 48 k-points): 28 s on 16 vCPUs (Intel Xeon).", "r²SCAN single point (44 atoms, 48 k-points): 26 s on 16 vCPUs (AMD EPYC).", "Together these used 14 vCPU-minutes."]}}